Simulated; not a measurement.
{"film": "amorphous In–Ga–Zn oxide (In:Ga:Zn = 1:1:4)", "defect": "one added H", "method": "Plane-wave PAW DFT in VASP 6.6.1, with the potentials In_d, Ga_d_GW, Zn, O and H, at 450 eV, in a periodic amorphous cell of about 72 metal atoms, made self-consistent at the one k-point (¼, ¼, ¼). Each run begins with a rough one in PBEsol, which in a charged cell gives a BRMIX warning, as it starts from neutral atoms. Every run is a single point at a structure that r²SCAN relaxed in our DFT code, in a cell that a learned potential had quenched. A defect's structure is a minimum from a search about one site. It needn't be the lowest there, nor its charge the stable one. The cell has one defect for about 100 O, and a uniform background cancels any charge. Its O are matched to the perfect film's by the least movement, which also names any vacant site, and a distance from the defect is from the nearest of that site and its H. r²SCAN and LAK are meta-GGAs, and HSE06 is a screened hybrid. A shift is a core electron's binding energy, as XPS sees it, less its element's mean in the perfect cell. An initial-state shift has no hole, and is that of the depth of r²SCAN's 1s level, for the metals too. A shift with the hole comes from the cost in total energy of taking an electron from one atom's O 1s, In 3d, Ga 2p or Zn 2p shell and out of the cell, while the valence electrons relax, without spin, and the atoms and the other core electrons are held. That cost less the 1s level's depth is set against its mean over eight O, or two atoms of that metal, drawn at random from the perfect cell, and the difference is added to the initial-state shift. A defect's cell is aligned with the perfect one on the levels of the half of the atoms that lie furthest from the defect. The atoms described are any hydroxyl's O, the nearest metal to any H on metal and, where electrons are trapped, the nearby metal or pair of metals whose spheres gain most s electrons in r²SCAN. Beside an H, those must also match the metals that hold the electrons in our DFT code. If that leaves no O or no metal, the most changed one is added, which is that within 4 Å whose 1s level the defect moves most, up or down. In, Ga and Zn count as bonded to O within 2.65, 2.35 and 2.5 Å, and to H within 2.45, 2.2 and 2.25, and H to O within 1.3.", "film's_making": "The film is modelled by 6 cubic, periodic and stoichiometric cells of 156 atoms, with no surface and no hydrogen of their own. A learned potential cooled each from a melt, at 10 K/ps from 1,900 to 700 K, at no pressure. 2 more of this film's cells were dropped for beginning to crystallise. r²SCAN relaxed the cells to zero pressure, though a cube keeps a shear stress of about 1 GPa, and aged them: it put a vacancy (neutral, and +2) or a proton at each O, or a hydride beside each metal atom, relaxed, undid that and relaxed again, and kept any form that was over 0.04 eV lower with no O–O or metal–metal bond. A wider search can still find lower ones. A sputtered or ALD film isn't made so, and its structure may differ.", "known_errors": "An initial-state shift can have the wrong sign beside a defect: in our first 450 or so defects, r²SCAN's hole added 0.4 to 1.0 eV at a hydroxyl, and took 0.3 to 1.0 eV from a metal with trapped electrons, 0.2 ± 0.1 from a hydride's metal and 0.1 ± 0.2 from an O beside a vacancy. Beside a charged defect that was alone, with no free carriers, the shifts would be roughly 0.2 eV higher for each positive charge and lower for each negative one, which can be 100% of them, and that isn't added. The few drawn atoms leave the zero of the shifts with a hole unsure by about 0.04 eV, or 8% of a shift of 0.5 eV. In five defects' cells, a cutoff of 600 eV or four k-points moved r²SCAN's shifts by at most 0.01 eV, or 2% of their mean size. Between gases, such shifts were within about 5% of those of PySCF with all electrons, though each metal had only two or three gases. No larger cell was tried, and no second code has repeated a film.", "lab_check": "Against hydroxyls' measured O 1s shifts in eight crystalline hydroxides and oxyhydroxides, r²SCAN's were 14% (0.16 eV) off on average, mostly too small, which passes our bar of 25%. LAK's and HSE06's were 12% off. In amorphous InGaZnO₄, ZnGa₂O₄ and ZnAl₂O₄, seven separations of O 1s from a metal's line, less the same in that metal's own oxide, were 92% (0.23 eV) off in r²SCAN, which misses that bar, though the sources themselves scatter by 0.1 to 0.3 eV. The shifts of metal–metal bonds in GaSe and InSe had the right sign and were 33% too small, but are too few for a test. No shift at a vacancy or a hydride was checked.", "series": "XPS shifts: added H atoms in amorphous In–Ga–Zn oxide (In:Ga:Zn = 1:1:4)", "cell": {"name": "cell 3, site 145", "atoms_with_no_defect": "In12 Ga12 Zn48 O84", "side_Å": 12.46, "film's_density_g/cm³": 5.7}, "charge": "+1", "hydrogen_is": "a hydroxyl", "atoms_within_4_Å_of_the_defect_or_described_below,_by_their_numbers_in_this_cell,_xyz_in_Å": "H 156: 0.00 0.00 0.00; O 154: 0.61 -0.61 0.47; O 145: -1.00 1.46 -0.68; Zn 58: 2.43 -0.32 -0.43; Zn 46: 0.86 0.19 2.34; Zn 42: -0.42 -2.50 0.35; Zn 27: -0.45 2.55 0.89; O 92: -0.73 1.36 2.53; O 134: -2.24 -1.97 -0.14; Ga 12: -2.84 1.32 -0.75; Zn 68: -0.30 2.30 -2.28; O 79: 2.19 -1.36 -2.04; Zn 49: -2.31 -1.41 -1.91; O 111: 3.00 1.45 -0.78; O 72: -0.93 -2.44 2.24; In 7: -2.66 -1.30 1.76; Zn 66: 0.83 -0.78 -3.40; O 77: -3.45 0.56 0.84; O 138: 2.71 1.02 2.19; O 98: -0.83 -1.80 -3.12; O 141: 0.81 1.12 -3.50; Zn 35: 2.67 2.56 0.90; Zn 45: 1.68 -3.11 -1.51; O 89: 1.05 3.63 0.74; Zn 48: -2.72 1.82 2.26; O 144: 3.71 -1.27 0.81", "atoms": [{"line": "O 1s of atom 154", "is": "a hydroxyl's O", "neighbours_(and_how_many_O_each_metal_has)": "Zn at 2.05 Å (4 O), Zn at 2.05 Å (4 O), Zn at 2.15 Å (4 O); H at 0.987 Å", "from_the_defect_Å": 0.99, "in_the_perfect_film": "Zn at 1.94 Å (4 O), Zn at 1.94 Å (4 O), Zn at 1.94 Å (4 O), Zn at 2.27 Å (5 O)", "moved_from_there_Å": 0.85, "initial-state_shift_in_r²SCAN_eV": 1.13, "of_which_the_change_from_the_perfect_film_eV": 1.49, "shift_with_the_hole_eV": {"r²SCAN": 1.65, "LAK": 1.78, "HSE06": 1.69}}, {"line": "Zn 2p of atom 42", "is": "the most changed metal within 4 Å", "neighbours": "O at 1.91, 1.96, 1.96 and 2.15 Å; nearest metal Zn at 2.87 Å", "from_the_defect_Å": 2.56, "in_the_perfect_film": "O at 1.94, 1.97, 1.99 and 2.02 Å; nearest metal Zn at 2.80 Å", "moved_from_there_Å": 0.22, "initial-state_shift_in_r²SCAN_eV": 0.27, "of_which_the_change_from_the_perfect_film_eV": 0.55, "shift_with_the_hole_eV": {"r²SCAN": 0.35, "LAK": 0.35, "HSE06": 0.39}}], "other_atoms_within_4_Å": {"columns": "the atom (and its neighbours), its distance from the defect in Å, its initial-state shift in r²SCAN, and the change in that from the perfect film, in eV", "rows": ["O 145 (GaZn2) 1.90 0.38 0.34", "Zn 58 (4 O) 2.49 -0.11 0.30", "Zn 46 (4 O) 2.50 0.68 0.36", "Zn 27 (4 O) 2.73 0.03 0.12", "O 92 (Zn4) 2.96 0.42 0.01", "O 134 (InZn2) 2.98 -0.40 0.22", "Ga 12 (4 O) 3.23 0.19 0.12", "Zn 68 (4 O) 3.25 -0.08 0.10", "O 79 (Zn4) 3.29 0.12 0.12", "Zn 49 (4 O) 3.31 -0.02 0.08", "O 111 (Zn4) 3.42 -0.42 0.04", "O 72 (InZn3) 3.44 0.11 0.33", "In 7 (5 O) 3.45 0.15 0.16", "Zn 66 (4 O) 3.59 -0.13 0.06", "O 77 (InGaZn2) 3.60 0.83 0.09", "O 138 (GaZn3) 3.63 0.54 0.12", "O 98 (InZn3) 3.70 0.48 0.08", "O 141 (Zn4) 3.76 -0.32 0.01", "Zn 35 (5 O) 3.81 -0.29 -0.01", "Zn 45 (4 O) 3.85 0.24 0.03", "O 89 (GaZn3) 3.85 -0.36 0.03", "Zn 48 (4 O) 3.97 0.54 0.02", "O 144 (InZn3) 4.00 0.52 0.47"]}, "initial-state_shifts_in_r²SCAN_of_the_cell's_83_O_other_than_a_hydroxyl's": {"mean_change_from_the_perfect_film_of_the_12_within_4_Å_eV": 0.15, "greatest_eV": {"here": 0.83, "at_the_same_sites_in_the_perfect_film": 0.78}, "number_over_+0.8_eV": {"here": 1, "at_the_same_sites_in_the_perfect_film": 0}}, "rough_addition_to_the_shifts_beside_the_defect_if_it_were_alone,_with_no_background_or_free_carriers,_as_a_point_charge_in_the_film's_calculated_static_permittivity_eV": 0.22, "mean_seconds_for_one_hole_on_16_vCPUs,_with_the_last_two_starting_from_r²SCAN's_orbitals": {"the start in PBEsol": 238, "r²SCAN": 416, "LAK": 354, "HSE06": 2558}, "run_times": ["r²SCAN ground state, with core levels and field gradients, in VASP, 2 runs (156 to 157 atoms): 345 to 456 s each on 16 vCPUs (AMD EPYC).", "single points with a core hole in r²SCAN, then LAK, then HSE06, in VASP, 2 runs (157 atoms): 3,490 to 3,646 s each on 16 vCPUs (AMD EPYC).", "LAK ground state, with core levels and field gradients, in VASP (157 atoms): 450 s on 16 vCPUs (AMD EPYC).", "HSE06 ground state, with core levels and field gradients, in VASP (157 atoms): 2,817 s on 16 vCPUs (AMD EPYC)."]}